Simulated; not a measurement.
{"formula": "TiCrP", "space_group": "Pnma", "property": "plasma frequency and Fermi velocity", "method": {"name": "r²SCAN", "program": "The DFT code and BoltzTraP2 26.3.1", "known_error": "In our tests on 28 metals, its plasma frequencies missed the measured ones by 13% in the median and were mostly too high, most of all in the magnets Fe and FeSn, at 1.7 and 2.6 times the measured."}, "notes": ["BoltzTraP2 interpolated the bands from 1470 irreducible k-points. The sums over the Fermi surface are at 300 K, without spin–orbit coupling. The plasma frequency is Drude's, unscreened. All electrons are taken to have one mean free path λ, which isn't calculated. Correlations that make electrons heavier are left out.", "These are the figures of the magnetic order that is given, and can change much with that order.", "The remaining notes are on the crystal's structure and ground state.", "r²SCAN can give a metal moments that are too large, or that the real one lacks, and can choose the wrong order."], "caution": "Some of these results are doubtful; see the notes after them.", "values": {"plasma_frequency_eV": 1.37, "rms_fermi_velocity_1e5_m_per_s": 1.91, "resistivity_times_mean_free_path_1e-16_ohm_m2": 52.8, "lowest_plasma_frequency_eV": 1.27, "highest_plasma_frequency_eV": 1.51, "resistivity_times_mean_free_path_along_best_axis_1e-16_ohm_m2": 45.6, "resistivity_times_mean_free_path_along_worst_axis_1e-16_ohm_m2": 58.7}, "structure": {"cell": {"a": 6.114, "b": 3.569, "c": 7.34}, "sites": [["Ti", "4c", 0.034, 0.25, 0.1725], ["Cr", "4c", 0.1369, 0.25, 0.5547], ["P", "4c", 0.2575, 0.25, 0.862]], "relaxed_in": "r²SCAN", "starting_structure": "a calculated one from the Open Quantum Materials Database"}, "ground_state": {"method": "r²SCAN", "program": "dft", "energy_above_hull_meV_per_atom": 0, "magnetic_order": "antiferromagnetic"}, "notes_on_the_results": {"notes": ["The plasma frequency is 1.51 eV along c, 1.31 along a and 1.27 along b, with a root mean square of 1.37. On their own k-mesh, these sums have 0.26 states per eV and atom at the Fermi level.", "The resistivity times λ is 45.6 × 10⁻¹⁶ Ω m² along c, 56.2 along a and 58.7 along b, with a harmonic mean of 52.8.", "In this method it has few carriers, whose number rests on a slight overlap of the bands, so these figures are only rough."]}, "run_times": {"this_property": ["r²SCAN single point with band energies, 8 runs (12 atoms, 540 k-points, spin-polarised): from 26 s (bands at 320 k-points) to 71 s (bands at 735 k-points) on 16 vCPUs, summing to 7.0 min.", "BoltzTraP2, band interpolation and Boltzmann transport, 4 runs (12 atoms, 12 bands): from 5 s (96 irreducible k-points) to 19 s (1,470 irreducible k-points) on 4 vCPUs (AMD EPYC), summing to 39 s.", "Together these used 1.9 vCPU-hours."]}}